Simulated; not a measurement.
{"property": "capture of carriers at a defect's level", "host": "wurtzite BeO", "formula": "BeO", "space_group": "P6_3mc", "defect": "B on a site of Be", "symbol": "B_Be", "level": "(-2/-3)", "method": "Every value is calculated by DFT, and not measured, in our plane-wave PAW DFT code. Each is under its method's name: the screened hybrid HSE06; DD-r²SCAN, which is r²SCAN with a share of 1/ε∞ = 0.338 of unscreened exact exchange; the middle-range hybrid HISS; or plain r²SCAN, whose gap is too narrow. The cell has 224 sites, on r²SCAN's lattice, with one mean-value k-point and smooth cutoffs centred on 510 eV (HSE06 and HISS) and 540 eV (DD-r²SCAN and r²SCAN). Each charge's start came from a search of many sites, shapes and spins in r²SCAN and HSE06, on an earlier build. HSE06 relaxed those starts. To find two states that a downhill path joins, one charge's structure is then given the other charge and relaxed. Each method relaxed both states at those spins, and followed each along the line through the minima, with closed shells kept unpolarised. Lower electronic states were searched for at both minima's structures, and not at the other points. The points take a looser SCF tolerance than the default, which moved a test's energy by under 0.2 meV. Where the carrier leaves its orbital on the defect, the difference of the two curves is extended as a straight line. Levels have Kumagai and Oba's correction (Phys. Rev. B 89, 195205), and count from that method's own band edges. The ions beyond the cell are added, as a second vibration that a point charge displaces, to the relaxation energies, Huang–Rhys factors, light, barriers and cross-sections. Cross-sections follow Alkauskas, Yan and Van de Walle (Phys. Rev. B 90, 075202), on each method's anharmonic curves. All take HSE06's electron–phonon coupling with the bands within 26 meV of the edge, uncorrected for the cell's charge, and a point charge's Sommerfeld factor at HSE06's harmonic mean mass. That analysis is by our own code. There is no spin–orbit coupling, dispersion term, vibrational entropy or narrowing of the gap by vibrations.", "lab_check": {"result": "This kind missed most of the marks that were set before it was compared with measurements. Only its levels passed. The figures are HSE06's, mostly for Si, Ge and GaN, and no gate oxide or silicon nitride was checked.", "levels": "Passed in HSE06 and DD-r²SCAN, and missed in the other two. 55 of 57 were found, and missed by 0.13 eV on average (10% of the gap), and by up to 0.67. DD-r²SCAN's missed by 0.13, HISS's by 0.18 and r²SCAN's by 0.28. Differences within a host missed by 0.14 eV, which is 90% of their mean size, though those over 0.2 eV had the right sign in 93% of pairs. The only three in oxides (Ga₂O₃ and ZnO) were all about 0.4 eV too shallow (34 to 71% of their depth). HSE06's gaps of GaN and AlN are 8% too narrow, and the other hybrids' 5 to 16% too wide. Oxides' gaps may be further off.", "relaxation_energies": "Missed. 20 were too large by 0.17 eV on average (53% of the measured mean), as an offset and not a factor, and the other hybrids' were larger still. In GaN about 0.07 eV of that comes from how the measured ones are defined. Changes within a host were good to 28%, and those over 0.1 eV had the right sign in 96% of pairs. Ten phonon energies were 37% too low, largely as they leave out the ions beyond the cell.", "light": "Missed. All 16 energies were too low, by 0.45 eV on average (17%; DD-r²SCAN's missed by 12% and HISS's by 11%) and by up to 1.3 in ZnO, though changes over 0.2 eV within a host all had the right sign. Ten widths in GaN were within 11% on average, but their order was unreliable.", "cross_sections": "Missed badly. 30 of 44 got a value. The 16 that release under three times their relaxation energy were off by a median factor of 10, and by up to 10⁵. The other 14 were off by a median factor of about 6,000, and by up to 10¹⁰ or more, nearly all too low, as were all 7 at attractive centres.", "barriers": "Missed. The cross-sections' own had a value for only 11, which missed by 0.02 eV on average, or as much as their size. Of the 16 classical barriers on the curves, 8 were under 0.1 eV, and the rest were 0.12 to 2.3 eV. So a high barrier or a small cross-section here doesn't show that the real capture is slow."}, "known_error": "A random sample, of 69 levels of 25 defects, was repeated in HSE06 in a cell about twice as large, at one k-point. In gaps over 2 eV the levels moved by 0.3% of the gap on average, the relaxation energies by 1.5% of their mean and the barriers by 5% of theirs. In narrower gaps those were 1.3%, 7% and 27%, the last mostly in a few cases. Cross-sections typically moved under twofold, but at worst by over 10⁵ (in Ge). By the later, fuller set of those repeats, about one in nine distances between the minima, and one in seven Huang–Rhys factors, moved by 10% or more. Searching 26 crossings in all coordinates changed their barriers by about 20% of their mean, and lowered 5 by over 0.1 eV. In a small cell, VASP's HSE06 repeated 172 sums of the two relaxation energies to 0.3% of their mean in the wider gaps, and to 0.5% in the narrower. In one more it ended in another electronic state, and was 55% higher. A barrier that rests on an extended curve is rough. Searching 61 defects again, with three times the random moves, found a lower state at 7 of their 183 stable charges (4%).", "definitions": "Q is the mass-weighted distance along the straight line from the higher charge's minimum (x = 0) to the lower's (x = 1). A charge's relaxation energy is its energy at the other's structure above its own minimum. Its phonon energy is from the cell's curvature along Q about that minimum, and its Huang–Rhys factor counts the phonons in its relaxation. A barrier on the curves is the least classical energy at which the two states meet, with the carrier at its band's edge. Tunnelling or a crossing off the line can make a real activation energy far lower, and a repulsive centre's field adds to it. Marcus's is (released − λ)²/4λ, for the mean relaxation energy λ, where the two are within twofold. A capture is inverted if it releases more than the final charge's relaxation energy. Light's energies are vertical ones, between the level and that band's edge. They're given where they lie in the gap and both charges keep the carrier on the defect, and don't show that it glows. A width is at half height, for a Gaussian. It takes one vibration along the line for all those in the cell, and so is narrower than they would give wherever soft and stiff ones both take part. A cross-section is for direct capture by many phonons alone, into one final structure, and is the coefficient over √(3kT/m), with the density-of-states mass. It leaves out capture through excited or hydrogen-like states, other vibrations, Auger capture and light, so a real one can be far larger. The carrier is taken to be in its band, though many oxides trap holes by themselves. A host's atom between the sites, with an empty site beside it, has sometimes just swung aside by about 1 Å, with its bonds whole. A small v is a vacancy.", "notes_with_values_in_HSE06_unless_they_name_another_method": ["Some of these results are doubtful; see the notes after them."], "band_gap_eV": {"HSE06": 9.56, "DD-r²SCAN": 11.71, "HISS": 10.84, "r²SCAN": 8.56}, "level_above_valence_band_eV": {"HSE06": 8.29, "DD-r²SCAN": 9.61, "HISS": 9.08, "r²SCAN": 7.59}, "distance_between_the_minima_u½Å": {"HSE06": 2.1, "DD-r²SCAN": 3.49, "HISS": 2.17, "r²SCAN": 2.24}, "longest_move_of_an_atom_Å": {"HSE06": 0.27, "DD-r²SCAN": 0.43, "HISS": 0.29, "r²SCAN": 0.28}, "part_of_each_relaxation_energy_from_ions_beyond_the_cell_eV": 0.35, "states": [{"charge": -2, "net_spin_μB": 1, "structure_in_HSE06": "One B lies between the sites, with 2 O at 1.41 to 1.60 Å and 3 Be at 1.81 to 1.98 Å. A 4-fold site of Be is empty, 1.03 Å from the B. Of the host's other atoms, these have drawn together: Be–Be from 2.69 to 2.13 Å. Of the host's other atoms, these have drawn apart: O–Be from 1.64 to 2.43 Å and O–Be from 1.64 to 2.42 Å.", "relaxation_energy_eV": {"HSE06": 2.03, "DD-r²SCAN": 2.48, "HISS": 2.19, "r²SCAN": 2.04}, "phonon_energy_meV": {"HSE06": 61, "DD-r²SCAN": 55, "HISS": 62, "r²SCAN": 58}, "Huang_Rhys_factor": {"HSE06": 30.0, "DD-r²SCAN": 41.0, "HISS": 32.0, "r²SCAN": 32.0}}, {"charge": -3, "net_spin_μB": 0, "structure_in_HSE06": "One B lies 0.95 Å from a 4-fold site of O, with 2 O at 1.41 to 1.78 Å and 4 Be at 1.75 to 1.95 Å. A 4-fold site of Be is empty, 1.11 Å from the B. Of the host's other atoms, these have drawn together: Be–Be from 2.69 to 2.10 Å. Of the host's other atoms, these have drawn apart: O–Be from 1.64 to 2.56 Å and O–Be from 1.64 to 2.57 Å.", "relaxation_energy_eV": {"HSE06": 1.87, "DD-r²SCAN": 2.02, "HISS": 1.99, "r²SCAN": 1.86}, "phonon_energy_meV": {"HSE06": 64, "DD-r²SCAN": 49, "HISS": 64, "r²SCAN": 61}, "Huang_Rhys_factor": {"HSE06": 26.0, "DD-r²SCAN": 36.0, "HISS": 28.0, "r²SCAN": 27.0}}], "electron_capture": {"reaction": "B_Be(-2) + e⁻ → B_Be(-3)", "centre": "repulsive", "energy_released_eV": {"HSE06": 1.28, "DD-r²SCAN": 2.1, "HISS": 1.76, "r²SCAN": 0.97}, "barrier_on_the_curves_eV": {"HSE06": 0.06, "DD-r²SCAN": 0.0, "HISS": 0.01}, "Marcus's_barrier_eV": {"HSE06": 0.06, "DD-r²SCAN": 0.0, "HISS": 0.01, "r²SCAN": 0.12}, "emitted_light_eV": {"DD-r²SCAN": 0.08}, "absorbed_light_that_frees_the_carrier_eV": {"HSE06": 3.3, "DD-r²SCAN": 4.57, "HISS": 3.95, "r²SCAN": 3.0}, "doubts_on_the_cross_section": "With the coupling at B_Be(-2) instead, HSE06 gives 2.4e-23 cm². A point charge overstates the repulsion of so heavy or weakly screened a carrier.", "direct_multiphonon_cross_section_at_300_K_cm²": {"HSE06": 2.9e-21, "HISS": 1.3e-20, "r²SCAN": 2.7e-22}, "its_range_among_the_hybrids_in_decades": 0.7, "in_HSE06": {"coupling_eV_per_u½Å": 0.05, "coupling_taken_at": "B_Be(-3)", "Sommerfeld_factor_at_300_K": 1.3e-06, "coefficient_at_300_K_cm³_per_s": 4.4e-14, "cross_section_cm²": {"150 K": 4.3e-23, "450 K": 2.2e-20}, "its_activation_energy_near_300_K_eV": 0.14}}, "hole_capture": {"reaction": "B_Be(-3) + h⁺ → B_Be(-2)", "centre": "attractive", "energy_released_eV": {"HSE06": 8.29, "DD-r²SCAN": 9.61, "HISS": 9.08, "r²SCAN": 7.59}, "barrier_on_the_curves_eV": {"HSE06": "over 2.5", "DD-r²SCAN": "over 2.5", "HISS": "over 2.5", "r²SCAN": "over 2.5"}, "Marcus's_barrier_eV": {"HSE06": "over 2.5", "DD-r²SCAN": "over 2.5", "HISS": "over 2.5", "r²SCAN": "over 2.5"}, "emitted_light_eV": {"HSE06": 6.26, "DD-r²SCAN": 7.14, "HISS": 6.89, "r²SCAN": 5.56}, "its_width_at_0_K_eV": {"HSE06": 0.85, "DD-r²SCAN": 0.75, "HISS": 0.88, "r²SCAN": 0.83}, "absorbed_light_that_frees_the_carrier_eV": {"DD-r²SCAN": 11.63}, "doubts_on_the_cross_section": "In HSE06 the capture releases over three times its relaxation energy, where one vibration gives far too little, and other routes usually take over. An attractive centre often captures much faster through its hydrogen-like states.", "direct_multiphonon_cross_section_at_300_K_cm²": {"HSE06": "under 1e-24", "HISS": "under 1e-24", "r²SCAN": "under 1e-24"}, "in_HSE06": {"coupling_eV_per_u½Å": 0.047, "coupling_taken_at": "B_Be(-2)", "Sommerfeld_factor_at_300_K": 66.0}}, "agreement_between_methods": {"the_level_lies": {"in the gap's upper half": "HSE06, DD-r²SCAN, HISS and r²SCAN"}, "the_lower_barrier_on_the_curves_is": {"the electron's": "HSE06, DD-r²SCAN, HISS and r²SCAN"}, "the_electron's_capture_is": {"not inverted": "HSE06, HISS and r²SCAN", "inverted": "DD-r²SCAN"}, "the_hole's_capture_is": {"inverted": "HSE06, DD-r²SCAN, HISS and r²SCAN"}, "range_of_λ_among_the_hybrids_as_percent_of_its_mean": 14}, "atoms_in_HSE06": {"orbital_that_takes_the_carrier": "By Löwdin's projections at x = 0.5 and one k-point, which can make like atoms differ, it has 58% on B1 (mostly p), 8% on O1 (mostly p) and 5% on Be3 (mostly p), and 0% on the half of the atoms that is furthest from the defect.", "bonds_and_near_distances_that_change_most_Å_from_-2_to_-3": ["Be4–Be3 2.704 → 2.258", "Be4–B1 2.360 → 1.946", "Be3–O6 1.728 → 2.056", "O5–Be4 1.640 → 1.827", "O2–B1 1.601 → 1.784", "Be1–Be3 2.441 → 2.259"], "columns": "atom | place at x = 0, in Å from the defect's middle | move to x = 1, in Å | moments at x = 0 and 1, in μB | Bader charges likewise", "nearest_atoms": ["B1 | 0.19 0.45 0.16 | -0.10 0.15 -0.10 | 0.37 0.00 | 0.12 -0.69", "O1 | -0.67 0.89 -0.87 | -0.04 -0.10 -0.21 | 0.10 0.00 | -1.73 -1.74", "O2 | -0.22 -0.38 1.47 | -0.01 -0.01 0.04 | 0.06 0.00 | -1.73 -1.67", "Be1 | 1.34 1.85 0.10 | -0.06 0.04 0.01 | 0.06 0.00 | 1.70 1.70", "Be2 | 1.96 -0.19 -0.08 | -0.13 0.06 -0.02 | 0.06 0.00 | 1.71 1.70", "O3 | -1.75 -1.37 -0.76 | -0.01 -0.02 0.00 | 0.00 0.00 | -1.72 -1.73", "O4 | 1.36 -1.42 -0.83 | -0.01 0.01 -0.01 | 0.06 0.00 | -1.72 -1.73", "Be3 | -0.13 1.23 1.95 | -0.08 0.06 -0.25 | 0.07 0.00 | 1.74 1.72", "Be4 | -1.67 1.86 -0.18 | 0.25 -0.05 0.05 | 0.02 0.00 | 1.75 1.73", "O5 | -3.03 1.11 -0.70 | 0.02 -0.02 0.03 | 0.00 0.00 | -1.75 -1.74", "O6 | -0.18 1.14 3.68 | -0.01 0.00 0.08 | 0.01 0.00 | -1.75 -1.74"]}, "curves_in_HSE06": {"columns": "x | Q in u½Å | the cell's energy in eV above its own minimum, of B_Be(-2) | of B_Be(-3). Brackets mark a point that the curve leaves out, as one charge's electrons are changing their state there or before it, and a dash one that wasn't obtained.", "points": ["-1.02 | -2.15 | 2.632 | (5.751)", "-0.78 | -1.64 | 1.427 | (4.414)", "-0.53 | -1.12 | 0.625 | 3.309", "-0.28 | -0.59 | 0.163 | 2.364", "0.00 | 0.00 | 0.000 | 1.516", "0.25 | 0.53 | 0.114 | 0.915", "0.50 | 1.05 | 0.437 | 0.443", "0.75 | 1.58 | 0.954 | 0.122", "1.00 | 2.10 | 1.676 | 0.000", "1.27 | 2.68 | 2.746 | 0.180", "1.49 | 3.14 | 3.844 | 0.629", "1.71 | 3.60 | 5.240 | 1.430", "1.93 | 4.05 | 6.964 | 2.633"]}, "host_crystal": {"primitive_cell_Å": ["2.6907 0.0000 0.0000", "-1.3454 2.3303 0.0000", "0.0000 0.0000 4.3706"], "supercell_matrix": [[-3, -5, 1], [-5, -3, -1], [4, 1, -2]], "nearest_image_Å": 12.5, "means_over_directions_in_r²SCAN": {"optical_permittivity": 2.96, "static_permittivity": 6.98, "mean_longitudinal_optical_phonon_meV": 137}, "masses_of_one_band_and_valley_in_HSE06": {"electron": {"density_of_states": 0.57, "harmonic_mean": 0.57}, "hole": {"density_of_states": 1.5, "harmonic_mean": 0.88}}}, "notes_on_the_results": {"notes_with_values_in_HSE06_unless_they_name_another_method": ["In B_Be(-2), B has left its site.", "B_Be(-2) is never the lowest charge (a negative U), by at least 0.43 eV: -1 and -3 are equal at 8.37 eV from the valence band's edge.", "This B_Be(-3) lies 0.35 eV above the lowest that was found at that charge, and so is metastable. The level between the two charges' lowest states is at 7.94 eV from the valence band's edge.", "In DD-r²SCAN an atom ended over 0.25 Å from its start, so the values are for another structure than HSE06's."]}, "run_times": ["HSE06 relaxation and search for lower electronic states in our DFT code, 4 runs (224 atoms): 17 to 29 s each on one H100.", "HSE06 in our DFT code: both charges' relaxations, the points of both curves, and the searches for lower electronic states (224 atoms): 204 s on one H100.", "HSE06 relaxation of the perfect supercell, and band edges in the primitive cell, in our DFT code (224 atoms): 22 s on one H100.", "HSE06 electron–phonon couplings with the band edges in our DFT code (224 atoms): 91 s on one H100.", "DD-r²SCAN in our DFT code: both charges' relaxations, the points of both curves, and the searches for lower electronic states (224 atoms): 249 s on one H100.", "DD-r²SCAN relaxation of the perfect supercell, and band edges in the primitive cell, in our DFT code (224 atoms): 14 s on one H100.", "HISS in our DFT code: both charges' relaxations, the points of both curves, and the searches for lower electronic states (224 atoms): 194 s on one H100.", "HISS relaxation of the perfect supercell, and band edges in the primitive cell, in our DFT code (224 atoms): 36 s on one H100.", "r²SCAN in our DFT code: both charges' relaxations, the points of both curves, and the searches for lower electronic states (224 atoms): 636 s on 32 vCPUs (AMD EPYC 9755).", "r²SCAN relaxation of the perfect supercell, and band edges in the primitive cell, in our DFT code (224 atoms): 10 s on 32 vCPUs (AMD EPYC)."]}